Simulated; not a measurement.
{"material": "amorphous Si₀.₆Zr₀.₄O₂ on GaAs", "family": "amorphous insulators on silicon, germanium and other cubic channels", "design": {"channel": "GaAs", "host": "Si", "guest": "Zr", "share": 0.4, "nitrogen": 0}, "what": "one cell of amorphous Si₀.₆Zr₀.₄O₂", "formula": "Zr14O70Si21", "method": "Quenched from the melt with the learned potential PET-MAD, which also gave the vibrations, and relaxed with its cell in r²SCAN (our DFT code). The gap with vibrations is from one snapshot, so its difference from the gap at rest is noisy. A gap is at Γ. It passes over one filled level for every 20 anions, and up to as many empty ones that are spread over fewer than ten atoms. The optical permittivity is from r²SCAN in VASP.", "check_against_measurements": {"summary": "This method failed its check, against internal photoemission from one group on 12 channels and photoemission from seven groups on silicon. Between channels, a change in the insulator's conduction edge over the channel's valence edge was 0.68 eV off (root mean square), where 0.5 was allowed and predicting no change gives 0.70. A change of insulator was 0.69 eV off for electrons, against 0.64, and 0.87 for holes, against 0.92. Without silica, both were about twice as far off as predicting no change. Against internal photoemission, the conduction edges of insulators other than silica lay 0.5 eV too low on silicon, on average, and 0.5 eV too high on germanium. Barriers for holes were 0.7 eV too high on average, and Al₂O₃'s and HfO₂'s on silicon 0.9 to 2.3 eV too high. Nine of the alloy channels weren't compared, SiGe among them. The channel's gap, which the barrier for electrons subtracts, is unchecked, as are the density, the permittivity and the bonds.", "properties": {}}, "caveats": ["By our own rule, a cell is partly crystallised if its cations' strongest Bragg peak is over half a perfect crystal's. Glassy ones have 0.15 to 0.4 of it, and some lie between.", "The hybrid's gaps of these glasses can miss those of real films by about 2 eV either way. Silica's is 9.9 eV against a measured 8.9 (Afanas'ev and Stesmans, 2000)."], "quench_ps": 13.8, "partly_crystallised": false, "density_g_cm3": 3.252, "optical_permittivity_zz": 2.812, "gap_ev": {"r2scan": 5.138, "hse06": 6.282, "dielectric_dependent_pbe0": 8.115, "dielectric_dependent_pbe0_with_vibrations": 7.611}, "cations": {"Si": {"anions_around": 4.0, "median_bond_angstrom": 1.623}, "Zr": {"anions_around": 5.714, "median_bond_angstrom": 2.065}}, "largest_force_left_ev_angstrom": 0.049, "structure_from_learned_potential": {"lattice_angstrom": [[11.495, 0.0, 0.0], [0.0, 11.495, 0.0], [0.0, 0.0, 11.495]], "sites_fractional": [["O", 0.9072, 0.1988, 0.9564], ["O", 0.0198, 0.6078, 0.8382], ["O", 0.5497, 0.2245, 0.3964], ["O", 0.0145, 0.1348, 0.1356], ["O", 0.9077, 0.4022, 0.8699], ["O", 0.6242, 0.6248, 0.6503], ["Si", 0.4129, 0.2424, 0.4085], ["Si", 0.0644, 0.5346, 0.4918], ["Zr", 0.7706, 0.7127, 0.2626], ["Si", 0.1991, 0.8078, 0.0917], ["Si", 0.3496, 0.7257, 0.6423], ["Si", 0.5537, 0.5002, 0.2983], ["Si", 0.6819, 0.178, 0.4015], ["O", 0.2216, 0.6995, 0.6866], ["O", 0.4458, 0.02, 0.9763], ["O", 0.2401, 0.9695, 0.812], ["Si", 0.1045, 0.1731, 0.2353], ["O", 0.488, 0.9681, 0.2167], ["O", 0.4328, 0.338, 0.9581], ["Zr", 0.2643, 0.3452, 0.9115], ["O", 0.6494, 0.8276, 0.312], ["O", 0.5919, 0.8491, 0.6489], ["Zr", 0.8139, 0.4529, 0.3867], ["Si", 0.205, 0.5516, 0.053], ["O", 0.2517, 0.6754, 0.0977], ["O", 0.9932, 0.9154, 0.5422], ["O", 0.1693, 0.4638, 0.5573], ["O", 0.3863, 0.632, 0.5381], ["O", 0.8948, 0.567, 0.2365], ["O", 0.0268, 0.8851, 0.7671], ["Zr", 0.746, 0.3814, 0.7331], ["Si", 0.8528, 0.3245, 0.9783], ["O", 0.7851, 0.4391, 0.5727], ["Zr", 0.811, 0.6261, 0.6088], ["O", 0.5422, 0.4041, 0.1936], ["O", 0.9043, 0.8102, 0.3138], ["O", 0.3569, 0.314, 0.2992], ["O", 0.5799, 0.3914, 0.7207], ["Si", 0.9017, 0.5479, 0.8746], ["O", 0.7705, 0.2144, 0.7333], ["O", 0.186, 0.1628, 0.5921], ["O", 0.7137, 0.3415, 0.9568], ["O", 0.1156, 0.6556, 0.4307], ["Zr", 0.1466, 0.5511, 0.7361], ["O", 0.5488, 0.4632, 0.4351], ["O", 0.8017, 0.6315, 0.4395], ["O", 0.8343, 0.9994, 0.6901], ["Si", 0.1163, 0.9263, 0.8661], ["O", 0.3448, 0.462, 0.7052], ["O", 0.5173, 0.9526, 0.4477], ["Si", 0.0347, 0.1528, 0.9985], ["O", 0.932, 0.1687, 0.5782], ["O", 0.6862, 0.5448, 0.2772], ["Zr", 0.3182, 0.6404, 0.3708], ["O", 0.1468, 0.3742, 0.7721], ["O", 0.2289, 0.5029, 0.3125], ["O", 0.2922, 0.8012, 0.3375], ["O", 0.5655, 0.5845, 0.9977], ["O", 0.8506, 0.7793, 0.6656], ["O", 0.3216, 0.2233, 0.7879], ["Si", 0.2527, 0.3873, 0.2402], ["O", 0.7166, 0.7337, 0.0933], ["O", 0.8958, 0.3797, 0.1015], ["O", 0.6784, 0.0614, 0.3174], ["O", 0.1545, 0.9621, 0.4034], ["O", 0.6385, 0.7497, 0.8604], ["Si", 0.6137, 0.7181, 0.9996], ["Zr", 0.0633, 0.8147, 0.3637], ["Si", 0.5811, 0.7336, 0.7323], ["Zr", 0.0635, 0.0846, 0.5063], ["O", 0.278, 0.4378, 0.1052], ["O", 0.1459, 0.2385, 0.9782], ["Si", 0.8113, 0.1262, 0.6329], ["Zr", 0.3789, 0.0644, 0.8166], ["O", 0.1391, 0.3092, 0.2243], ["Si", 0.9351, 0.5167, 0.115], ["O", 0.4581, 0.6023, 0.2802], ["Si", 0.591, 0.9512, 0.3241], ["O", 0.9839, 0.4507, 0.4156], ["O", 0.2275, 0.5274, 0.916], ["O", 0.7123, 0.1273, 0.5305], ["Si", 0.4916, 0.9274, 0.5858], ["O", 0.1467, 0.8263, 0.9622], ["O", 0.0722, 0.5326, 0.0912], ["Si", 0.9267, 0.8951, 0.6666], ["O", 0.7641, 0.2855, 0.3632], ["O", 0.5112, 0.8089, 0.0406], ["O", 0.4688, 0.0361, 0.6729], ["O", 0.4414, 0.7098, 0.749], ["O", 0.3916, 0.3194, 0.5282], ["O", 0.2199, 0.0944, 0.2148], ["Zr", 0.5636, 0.4163, 0.0252], ["O", 0.3689, 0.8537, 0.5857], ["O", 0.0558, 0.0323, 0.9333], ["O", 0.3104, 0.8962, 0.1157], ["Zr", 0.3022, 0.9829, 0.3131], ["Zr", 0.2462, 0.3146, 0.6376], ["Si", 0.4466, 0.9249, 0.0802], ["O", 0.1078, 0.8278, 0.1937], ["O", 0.3529, 0.116, 0.4121], ["O", 0.0401, 0.1609, 0.3573], ["O", 0.869, 0.5806, 0.0065], ["O", 0.7962, 0.5584, 0.7832], ["O", 0.9957, 0.5782, 0.6105], ["Zr", 0.4861, 0.4755, 0.6042]]}, "structure_after_r2scan": {"lattice_angstrom": [[11.79, -0.072, -0.122], [-0.072, 11.518, 0.152], [-0.122, 0.152, 11.236]], "sites_fractional": [["O", 0.9165, 0.202, 0.9535], ["O", 0.0125, 0.6146, 0.8366], ["O", 0.5482, 0.2285, 0.416], ["O", 0.0311, 0.1224, 0.1251], ["O", 0.9111, 0.4063, 0.8705], ["O", 0.6264, 0.6297, 0.6447], ["Si", 0.4135, 0.2426, 0.4181], ["Si", 0.0593, 0.5378, 0.4893], ["Zr", 0.7683, 0.7191, 0.2633], ["Si", 0.1985, 0.8099, 0.0954], ["Si", 0.3498, 0.7215, 0.6413], ["Si", 0.5513, 0.5018, 0.2994], ["Si", 0.6756, 0.1822, 0.4015], ["O", 0.2257, 0.6969, 0.6889], ["O", 0.4464, 0.0169, 0.9691], ["O", 0.2437, 0.9609, 0.8061], ["Si", 0.1146, 0.1596, 0.2321], ["O", 0.4873, 0.964, 0.2104], ["O", 0.4365, 0.3443, 0.9621], ["Zr", 0.2718, 0.3549, 0.91], ["O", 0.6556, 0.8369, 0.3147], ["O", 0.588, 0.8525, 0.6464], ["Zr", 0.8132, 0.4548, 0.3868], ["Si", 0.1963, 0.5511, 0.0576], ["O", 0.2416, 0.6742, 0.1062], ["O", 0.9816, 0.912, 0.5346], ["O", 0.1652, 0.473, 0.5595], ["O", 0.3804, 0.6277, 0.5371], ["O", 0.8853, 0.5645, 0.2375], ["O", 0.031, 0.887, 0.7599], ["Zr", 0.7448, 0.3797, 0.7368], ["Si", 0.8593, 0.3231, 0.9795], ["O", 0.7821, 0.4435, 0.5725], ["Zr", 0.8071, 0.6293, 0.6092], ["O", 0.5506, 0.4036, 0.1962], ["O", 0.9038, 0.8161, 0.2979], ["O", 0.3628, 0.3127, 0.3], ["O", 0.5825, 0.3928, 0.7249], ["Si", 0.8997, 0.5507, 0.8748], ["O", 0.778, 0.2161, 0.7272], ["O", 0.1846, 0.1663, 0.5911], ["O", 0.7224, 0.3383, 0.9548], ["O", 0.1076, 0.657, 0.4207], ["Zr", 0.1361, 0.5555, 0.7376], ["O", 0.535, 0.4661, 0.4391], ["O", 0.812, 0.6383, 0.4377], ["O", 0.8383, 0.9987, 0.6925], ["Si", 0.1195, 0.9302, 0.8605], ["O", 0.3458, 0.4509, 0.7191], ["O", 0.5102, 0.953, 0.4409], ["Si", 0.0453, 0.1589, 0.9875], ["O", 0.9384, 0.1638, 0.5755], ["O", 0.6798, 0.5526, 0.2901], ["Zr", 0.3229, 0.6361, 0.3614], ["O", 0.1446, 0.3795, 0.772], ["O", 0.2295, 0.4939, 0.3192], ["O", 0.3143, 0.7994, 0.338], ["O", 0.5689, 0.5811, 0.9972], ["O", 0.8485, 0.7786, 0.6734], ["O", 0.3141, 0.223, 0.7921], ["Si", 0.2544, 0.3816, 0.2446], ["O", 0.7127, 0.7355, 0.0922], ["O", 0.899, 0.3766, 0.1065], ["O", 0.6633, 0.0728, 0.3105], ["O", 0.1648, 0.9506, 0.4214], ["O", 0.6378, 0.7505, 0.8583], ["Si", 0.6099, 0.7173, 0.9984], ["Zr", 0.0539, 0.818, 0.3681], ["Si", 0.5812, 0.7329, 0.7277], ["Zr", 0.0667, 0.078, 0.509], ["O", 0.2723, 0.438, 0.1068], ["O", 0.1498, 0.2515, 0.9773], ["Si", 0.8188, 0.1259, 0.6301], ["Zr", 0.3747, 0.065, 0.81], ["O", 0.1471, 0.2967, 0.2318], ["Si", 0.9336, 0.5148, 0.1195], ["O", 0.4557, 0.599, 0.2685], ["Si", 0.5878, 0.9545, 0.319], ["O", 0.9801, 0.4487, 0.4179], ["O", 0.218, 0.5341, 0.9173], ["O", 0.7202, 0.1227, 0.5263], ["Si", 0.4879, 0.929, 0.5835], ["O", 0.1368, 0.833, 0.9669], ["O", 0.0681, 0.5313, 0.0997], ["Si", 0.924, 0.8939, 0.666], ["O", 0.7539, 0.2918, 0.3598], ["O", 0.5075, 0.8032, 0.0375], ["O", 0.4655, 0.0383, 0.6667], ["O", 0.4463, 0.7001, 0.7454], ["O", 0.3856, 0.3216, 0.535], ["O", 0.2282, 0.084, 0.2202], ["Zr", 0.5725, 0.4129, 0.0244], ["O", 0.3699, 0.8517, 0.5853], ["O", 0.0689, 0.0482, 0.9091], ["O", 0.3121, 0.8912, 0.1065], ["Zr", 0.3079, 0.9773, 0.3304], ["Zr", 0.2384, 0.3195, 0.6375], ["Si", 0.4445, 0.9187, 0.0753], ["O", 0.1189, 0.8339, 0.2048], ["O", 0.3546, 0.1164, 0.4247], ["O", 0.0419, 0.1381, 0.3496], ["O", 0.8682, 0.5808, 0.0084], ["O", 0.7916, 0.5567, 0.7851], ["O", 0.9924, 0.5819, 0.6081], ["Zr", 0.4792, 0.4731, 0.6103]]}, "run_times": ["r²SCAN and HSE06 on the channel's crystal in our DFT code (8 atoms): 46 s on 16 vCPUs (Intel Xeon).", "melt, quench and vibrations of the glass with PET-MAD, 6 runs (105 atoms): 914 to 1,838 s each on 4 vCPUs (AMD EPYC, Intel Xeon).", "r²SCAN relaxation of the glass in our DFT code, 6 runs (105 atoms): 167 to 313 s each on 16 vCPUs (AMD EPYC).", "levels of the glass in our DFT code, once with HSE06 and twice with dielectric-dependent PBE0, 6 runs (105 atoms): 193 to 270 s each on 16 vCPUs (AMD EPYC).", "melt and quench of the insulator on the channel with PET-MAD, 10 runs (235 atoms): 821 to 1,258 s each on 16 vCPUs (AMD EPYC).", "r²SCAN relaxation of the stack in our DFT code, 10 runs (235 atoms): 200 to 615 s each on 16 vCPUs (AMD EPYC, Intel Xeon)."]}